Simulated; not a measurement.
{"formula": "Sr2Ag3GaSn4", "space_group": "P-4m2", "property": "orbital make-up of the electronic states", "method": {"name": "r²SCAN, with Löwdin's projections of the states", "program": "our DFT code", "known_error": "In our tests on 61 crystals, our DFT code and VASP agreed within 0.05 eV on a centre and 1 point on a share nine times in ten, but another choice of orbitals often changes a share by 10 to 60% of itself, and typically moves a centre by 0.1 eV, or by 0.3 for an early metal's d and 0.7 for a metal's p."}, "notes": ["Our DFT code projects the states on free atoms' orbitals, made orthogonal by Löwdin's method, and our own script averages over energy, so counts and shares are approximate.", "A shell's centre is the mean energy of the middle 80% of its filled states, over all its element's atoms, and its marks are the means around their 10% and 90% points. Its count includes its share of the bonds, so a formally empty shell has one too.", "Energies are from the Fermi level, and states are counted down to −12 eV, or −17 for Ga 4s, Ga 4p, Sn 5s and Sn 5p. A shell may have gaps between its marks, so its centre is a mean and needn't be a level. Weight in a distant band can pull a mark far out, and the centre too.", "Densities of states are of both spins, and are converged to about 5%, except beside narrow peaks and in dips. Those at the Fermi level are averaged over about 0.1 eV, so beside a steep edge they take in its tail.", "The rest of the states lies in shells that aren't named, such as most elements' outer s, or in no orbital, as between the atoms. Most metals' empty p shells aren't projected on, so their neighbours' counts and shares take in part of that weight.", "The empty d shell of Sr is projected on for the shares, and not for the counts.", "The d shell of Sr is wide enough to take in part of the neighbours' states, so its weight at the Fermi level can be too high.", "These states are calculated without spin–orbit coupling, which would split Sn 5p.", "The remaining notes are on the crystal's structure and ground state.", "r²SCAN puts grey tin, the reference for Sn, about 0.1 eV per atom too far below white tin, the metal (against the real difference in Mehl et al., arXiv:2010.07168). So a metal's formation energy can be about 0.1 eV too high for each Sn atom, as our fit to measured intermetallics also finds, with a wide scatter. That changes its energy above the hull only where elemental Sn is a competing phase."], "values": {"filled_shells": {"Ag 4d": {"electrons_per_atom": 9.8, "centre_eV": -5.23, "lower_mark_eV": -5.9, "upper_mark_eV": -4.2}, "Ga 4s": {"electrons_per_atom": 1.2, "centre_eV": -6.55, "lower_mark_eV": -9.6, "upper_mark_eV": -2.5}, "Ga 4p": {"electrons_per_atom": 2.3, "centre_eV": -3.64, "lower_mark_eV": -8.3, "upper_mark_eV": -1.0}, "Sn 5s": {"electrons_per_atom": 1.5, "centre_eV": -7.39, "lower_mark_eV": -9.6, "upper_mark_eV": -2.6}, "Sn 5p": {"electrons_per_atom": 3.2, "centre_eV": -2.67, "lower_mark_eV": -6.3, "upper_mark_eV": -0.5}}, "states_at_the_fermi_level_per_eV_per_atom": 0.27, "mean_states_per_eV_per_atom_in_ranges_from_the_fermi_level": {"−1.5 to 0 eV": 0.43, "−0.3 to 0 eV": 0.36, "0 to 0.3 eV": 0.25, "0 to 1.5 eV": 0.28}, "shares_at_the_fermi_level_percent": {"Sn 5p": 57, "Sr 4d": 17, "Sn 5s": 7, "Ag 4d": 6, "Ga 4p": 3, "Ga 4s": 2, "the rest": 9}, "states_at_the_fermi_level_per_eV_per_atom_of_its_element": {"Sr 4d": 0.22, "Ag 4d": 0.057, "Ga 4s": 0.047, "Ga 4p": 0.084, "Sn 5s": 0.045, "Sn 5p": 0.38}}, "structure": {"cell": {"a": 4.571, "c": 12.126}, "sites": [["Sr", "2g", 0, 0.5, 0.2482], ["Ag", "1a", 0, 0, 0], ["Ag", "2g", 0, 0.5, 0.6424], ["Ga", "1b", 0.5, 0.5, 0], ["Sn", "1c", 0.5, 0.5, 0.5], ["Sn", "1d", 0, 0, 0.5], ["Sn", "2g", 0, 0.5, 0.8657]], "relaxed_in": "r²SCAN", "starting_structure": "a calculated one from the Alexandria database"}, "ground_state": {"method": "r²SCAN", "program": "our DFT code", "energy_above_hull_meV_per_atom": 12, "magnetic_order": "none"}, "notes_on_the_results": {"notes": ["Within 1.5 eV of the Fermi level the density of states, per eV and atom and averaged over about 0.1 eV, is highest (0.58) at the lower end of that range. Within 1.5 eV of the Fermi level it is lowest (0.20) at +0.80 eV."]}, "run_times": {"this_property": ["Our DFT code, r²SCAN single point with density of states, 2 runs (10 atoms, 192 k-points, 1,176-point k-mesh for the density of states): 37 s each on 16 vCPUs (AMD EPYC).", "Of these, the runs added for the analysis of the shells (methods run: r²SCAN) used 9.9 vCPU-minutes.", "Of these, the runs added for the analysis of the Fermi level (methods run: r²SCAN) used 9.9 vCPU-minutes.", "A calculation may also rest on runs that weren't added for it."]}}